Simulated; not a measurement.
{"formula": "LaTe", "space_group": "Fm-3m", "property": "the elastic constants, and the bulk, shear and Young's moduli, in a hybrid", "method": {"name": "small strains in a hybrid, starting from the crystal as relaxed in r²SCAN0", "program": "dft", "run_in": "r²SCAN0", "as_run": ["The DFT code strained the relaxed crystal in r²SCAN0. Its stresses are corrected for a coarse k-mesh by runs of r²SCAN. r²SCAN has next to no gap there, so that correction is rough. With unscreened exchange a metal's shear constants may be further off."], "in_general": "The crystal is strained slightly along each independent direction, in the hybrid that relaxed it and its own magnetic order. Each cell's atoms are relaxed on a coarse k-mesh, and r²SCAN's change of stress on a fine one corrects for that, except in a magnetic or correlated insulator, or where a strain nearly closes r²SCAN's gap. The moduli are Hill's means at 0 K. The DFT code relaxes the crystal and each strained cell's atoms, and gives the stresses. Our own scripts combine them and fit the constants.", "caveats": ["Those differ slightly, which adds to the error of any difference between the runs, and can by itself fail a check."]}, "caution": "Some of these results are doubtful; see the notes after them.", "values": {"bulk_modulus_in_GPa": 62, "shear_modulus_in_GPa": 23, "Young's_modulus_in_GPa": 60}, "structure": {"cell": {"a": 6.47}, "sites": [["La", "4a", 0, 0, 0], ["Te", "4b", 0.5, 0.5, 0.5]], "relaxed_in": "r²SCAN0", "starting_structure": "a measured one from the Crystallography Open Database"}, "notes_on_the_results": {"notes": ["The DFT code strained the relaxed crystal in r²SCAN0. Its stresses are corrected for a coarse k-mesh by runs of r²SCAN. r²SCAN has next to no gap there, so that correction is rough. With unscreened exchange a metal's shear constants may be further off.", "Elastic constants in GPa (atoms relaxed under strains of about 2%): C₁₁ = 153, C₁₂ = 16.5, C₄₄ = 8.3.", "A polycrystal, by Hill's mean: bulk modulus 62.1 GPa, shear modulus 22.6 GPa, Young's modulus 60.4 GPa, Poisson's ratio 0.34. The crystal is so anisotropic that the mean is only a rough guide, since Reuss's and Voigt's bounds put the shear modulus between 12.8 and 32.3 GPa.", "With 1,000 k-points on the coarse mesh in place of 729, the bulk and shear moduli are 62.1 and 20.4 GPa, and single strains' stiffnesses move by up to 21%.", "Held at the hybrid's lattice and not its own, and with its atoms relaxed, r²SCAN gives a bulk modulus of 61.2 GPa and a shear modulus of 23.8 GPa."], "on_the_method": {"caveats": ["With 1,000 k-points on the coarse mesh in place of 729, the bulk and shear moduli are 62.1 and 20.4 GPa, and single strains' stiffnesses move by up to 21%."]}}, "run_times": {"this_calculation": ["r²SCAN relaxation in a fixed cell for the elastic constants (2 atoms, 18×18×18 k-mesh, 1 step): 8 s on 4 vCPUs (Intel Xeon).", "r²SCAN relaxation in a fixed cell for the elastic constants, 2 runs (2 atoms, 18×18×18 k-mesh, 1 step): 7 s each on 16 vCPUs (AMD EPYC).", "r²SCAN0 relaxation in a fixed cell for the elastic constants, 2 runs (2 atoms, 9×9×9 k-mesh, 1 step): 1.7 to 2.1 min each on 16 vCPUs (Intel Xeon).", "r²SCAN single point for the elastic constants, 4 runs (2 atoms): from 5 s (9×9×9 k-mesh) to 7 s (10×10×10 k-mesh) on 4 vCPUs (AMD EPYC), summing to 23 s.", "r²SCAN single point for the elastic constants, 2 runs (2 atoms, 18×18×18 k-mesh): 15 s each on 4 vCPUs (AMD EPYC).", "r²SCAN0 single point for the elastic constants, 2 runs (2 atoms, 10×10×10 k-mesh): 65 s to 2.5 min each on 16 vCPUs.", "Together these used 2.1 vCPU-hours."]}}